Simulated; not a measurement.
{"material": "amorphous Zr₂Al₂O₇", "defect": "interstitial Li", "method": "These results are calculated by density functional theory, in the hybrid HSE06 unless a key names another functional. The film is modelled by 6 periodic cells, with no surface, which were chosen from 8 for a low energy and a wide gap. First the learned potential PET-MAD-S 1.6 quenched them from the melt at about 60 K/ps, with springs to keep hot anions from pairing. r²SCAN then aged each by keeping whichever of over 100 local disturbances lowered it, and r²SCAN+rVV10 relaxed it to zero stress. Plain r²SCAN then relaxed its atoms once more. Each site is a random hollow of a cell. The film only relaxes about the defect, and isn't melted or annealed with it, so an impurity that was there during growth may be bonded otherwise. The search can move the defect by a bond or more, and to another place at each charge. Our plane-wave PAW DFT code relaxed each charge at fixed volume and spin, first in r²SCAN (500 eV) from distorted starts and from the neighbouring charges' structures, and then in HSE06 (450 eV) from the best of those, at Γ. Spin–orbit coupling and zero-point motion are left out. Charged cells have Kumagai and Oba's correction, and vertical levels that of Gake et al., both in our own code, with the film's dielectric constants from perturbation theory in r²SCAN, at Γ in one to three of its cells.", "known_error": "In our tests, mostly on vacancies, H and main-group guests in oxides and nitrides, a site's thermodynamic level in HSE06 moved by 0.05 eV in VASP at the same structures (root mean square), by 0.2 in a cell four times as large, and by 0.2 with 60% more starts, which moved a mean of six sites by 0.1. Most hardly moved, and a few by 1 eV or more. Those starts moved HSE06's vertical levels by 0.4 eV, and formation energies in both HSE06 and r²SCAN by 0.2, apart from two sites in Si₃N₄. Where we compared them, HSE06's gaps of such cells lay from about 1.5 eV under measured ones (SiO₂ and AlN) to about 1 over (Nb₂O₅), so whether a level near an edge is in a real film's gap isn't settled.", "check_against_measurements": "In HSE06, eleven vertical levels in amorphous oxides were 0.9 eV from measured absorption, photoemission and detrapping energies (root mean square), which misses our bar of 0.6, though an absorption also has the attraction that these leave out. The error in a change was 1.2 eV, against 2.1 for predicting none. HSE06's thermodynamic levels in two silicate glasses failed against redox potentials in melts: under 80% of pairs were in order, and changes were worse than predicting none. A melt compensates each charge and these cells don't, and the errors follow the defect's charge, by about 1 eV for each unit.", "definitions": "A level is the Fermi level at which two relaxed charges are equal in energy, whatever barrier lies between them. A vertical level keeps the atoms of its first charge, and has no attraction between electron and hole. Each method's edges are its own highest filled and lowest empty levels of the same cell with nothing added. They can be tail states, and they and the film's own traps can lie on the miscoordinated atoms that a fast quench leaves. U is the level at which a charge gains an electron less that at which it loses one. It is given only at sites where every carrier is on or beside the defect, and the spin on the Li changes in both steps with no bond between anions made or broken, so its mean needn't be the difference of the mean levels. A carrier counts as spread if under about half of it lies in a sphere of 15 atoms' volume. So small a cell can't hold a shallow, hydrogen-like state. A state with no unpaired electron is spin-restricted. Each method has its own state of each charge, which is the lowest that it found, except that one with a spread carrier has to be 0.7 eV lower to count, and one with a carrier trapped elsewhere 0.5 eV. Charges that weren't tried can be lower, as the film itself can trap further carriers. A bond is any contact within 0.45 Å of the covalent radii's sum that no third atom bridges at over 80°. Formation energies have the Fermi level at the method's own valence edge, and exchange atoms with bcc Li. They leave out what the glass itself gained, where undoing the defect shows a gain. If the Li held all the change, its formal valence would be the charge. An atom's spin or share is that in its Voronoi cell.", "charges_tried": ["+1", "0"], "site": "3 of 6", "place_angstrom": [5.95, 5.46, 8.93], "the_host_cells_atoms_by_number_of_bonds_in_r2scan": {"Al": {"4": 6, "5": 11, "6": 3}, "O": {"2": 1, "3": 41, "4": 27, "5": 1}, "Zr": {"6": 5, "7": 9, "8": 6}}, "structure_before_relaxing_made_from_the_r2scan_host": {"lattice_angstrom": [[10.714, -0.112, -0.117], [-0.111, 10.955, 0.181], [-0.117, 0.184, 10.579]], "positions_angstrom": {"Al1": [8.22, 5.97, 4.53], "Al2": [-0.12, 9.54, 8.45], "Al3": [1.67, 11.92, 8.99], "Al4": [3.03, 5.37, 9.95], "Al5": [2.36, 6.04, 5.57], "Al6": [3.88, 1.42, 3.73], "Al7": [2.24, 8.37, 7.06], "Al8": [3.09, 9.42, 4.25], "Al9": [5.32, 5.04, 1.35], "Al10": [0.44, 10.5, 5.94], "Al11": [8.19, 6.18, 1.5], "Al12": [6.21, 10.92, 4.42], "Al13": [10.07, 7.25, 6.2], "Al14": [9.05, 4.87, 7.51], "Al15": [2.43, 8.72, 9.98], "Al16": [0.48, 9.7, 2.77], "Al17": [6.4, 0.67, 9.99], "Al18": [9.58, 0.92, 4.0], "Al19": [8.04, 8.99, 10.18], "Al20": [10.27, 1.46, 7.39], "O21": [3.46, 7.43, 6.14], "O22": [1.35, 4.75, 6.34], "O23": [5.18, 2.95, 7.46], "O24": [4.55, 4.38, 10.53], "O25": [7.58, 3.0, 1.59], "O26": [10.49, 10.19, 4.18], "O27": [0.03, 1.33, 9.42], "O28": [7.52, 8.66, 8.51], "O29": [3.18, 10.85, 3.2], "O30": [9.52, 5.05, 0.88], "O31": [9.71, 9.64, 9.77], "O32": [1.08, 7.31, 6.11], "O33": [3.54, 7.08, 9.63], "O34": [7.69, 10.77, 10.78], "O35": [8.66, 0.64, 7.5], "O36": [5.28, 4.23, 2.88], "O37": [8.04, 10.95, 4.48], "O38": [4.25, 8.09, 3.63], "O39": [9.62, 4.55, 9.16], "O40": [3.62, 9.01, 1.01], "O41": [9.45, 2.41, 0.06], "O42": [1.24, 5.3, 9.75], "O43": [9.86, 9.13, 6.68], "O44": [9.32, 5.28, 5.77], "O45": [4.66, 10.03, 5.07], "O46": [3.22, 2.28, 2.34], "O47": [9.79, 1.19, 2.27], "O48": [10.56, 1.17, 5.52], "O49": [6.85, 3.41, 5.56], "O50": [5.54, 9.14, 7.09], "O51": [0.85, 3.25, 1.36], "O52": [8.86, 7.26, 0.18], "O53": [2.43, 5.87, 3.78], "O54": [8.99, 2.66, 4.07], "O55": [9.31, 3.02, 7.04], "O56": [4.94, 0.8, 0.14], "O57": [1.74, 8.62, 3.27], "O58": [7.41, 7.53, 2.46], "O59": [2.77, 5.2, 1.28], "O60": [2.07, 10.51, 10.01], "O61": [8.18, 5.06, 3.06], "O62": [6.55, 6.13, 5.12], "O63": [6.73, 2.38, 9.48], "O64": [6.9, 5.35, 0.56], "O65": [1.14, 8.31, 8.6], "O66": [1.11, 2.54, 7.71], "O67": [3.78, 1.5, 5.49], "O68": [9.22, 7.45, 4.58], "O69": [6.28, -2.27, 10.36], "O70": [6.42, 0.61, 5.99], "O71": [7.17, 8.8, 5.33], "O72": [0.19, 4.42, 3.54], "O73": [3.35, 1.3, 7.99], "O74": [9.58, 9.36, 1.94], "O75": [1.88, 2.93, 4.71], "O76": [3.47, 9.21, 8.28], "O77": [1.38, 7.54, 0.54], "O78": [9.65, 6.64, 7.86], "O79": [4.77, 6.65, 1.66], "O80": [1.06, -0.05, 1.41], "O81": [2.39, 2.13, 10.19], "O82": [5.61, 6.62, 7.51], "O83": [6.43, 9.87, 2.97], "O84": [0.66, 10.96, 7.73], "O85": [7.36, 4.45, 8.02], "O86": [3.86, 4.81, 5.86], "O87": [3.2, 4.16, 8.53], "O88": [5.94, 11.2, 8.5], "O89": [2.13, 9.81, 5.86], "O90": [5.67, 1.46, 3.52], "Zr91": [3.04, 0.32, 0.98], "Zr92": [10.71, 3.5, 5.26], "Zr93": [9.77, 0.45, 11.0], "Zr94": [5.72, 4.83, 6.61], "Zr95": [4.5, 0.0, 6.83], "Zr96": [7.2, 2.18, 7.24], "Zr97": [2.76, 7.1, 2.16], "Zr98": [7.54, 9.91, 7.02], "Zr99": [5.23, 8.06, 8.8], "Zr100": [9.63, 3.32, 2.13], "Zr101": [2.14, 3.94, 2.8], "Zr102": [8.36, 9.04, 3.54], "Zr103": [10.45, 6.58, 9.86], "Zr104": [5.53, 8.5, 1.83], "Zr105": [5.37, 7.84, 5.46], "Zr106": [7.83, 4.01, 10.19], "Zr107": [4.36, 2.7, 9.4], "Zr108": [0.49, 3.38, 9.95], "Zr109": [6.79, 3.18, 3.46], "Zr110": [2.87, 3.12, 6.61], "Li111": [5.95, 5.46, 8.93]}}, "gap_in_hse06_ev": 5.06, "gap_in_r2scan_ev": 3.94, "levels": [{"charges": "+1/0", "above_valence_edge_in_hse06_ev": 4.36, "below_conduction_edge_in_hse06_ev": 0.7, "above_valence_edge_in_r2scan_ev": 3.54, "notes_on_hse06": ["Here a carrier lies mainly on the film's atoms beyond the defect's first neighbours at charge 0, in a trap that the film has anyway or that the defect made."]}], "states_in_hse06": [{"charge": "+1", "unpaired_electrons": 0, "lowest_of_the_charges_tried_at_fermi_levels": "below 4.36 eV", "formation_energy_in_r2scan_ev": -4.04, "correction_included_in_hse06_ev": 0.17, "bonds_of_the_added_Li": "O at 1.85, O at 1.96, O at 2.01 Å", "unpaired_electrons_tried_in_either_method": [0], "starts": {"HSE06": 1, "r²SCAN": 7}, "largest_force_ev_per_angstrom": 0.023, "relaxed_positions_of_atoms_that_moved_over_0.15_angstrom": {"O52": [8.77, 7.22, 0.06], "O62": [6.55, 6.21, 5.26], "O82": [5.78, 6.52, 7.91], "Li111": [7.69, 6.83, 8.45]}}, {"charge": "0", "unpaired_electrons": 1, "carriers": "some trapped elsewhere in the film", "lowest_of_the_charges_tried_at_fermi_levels": "above 4.36 eV", "formation_energy_in_r2scan_ev": -0.49, "bonds_of_the_added_Li": "O at 1.85, O at 1.96, O at 1.96 Å", "atoms_with_most_spin": [{"atom": "Zr105", "spin": 0.36, "from_the_added_atom_angstrom": 4.0, "bonds": "O at 2.09, O at 2.10, O at 2.11, O at 2.12, O at 2.13, O at 2.36 Å"}, {"atom": "Zr94", "spin": 0.32, "from_the_added_atom_angstrom": 3.3, "bonds": "O at 2.03, O at 2.07, O at 2.09, O at 2.19, O at 2.23, O at 2.28 Å"}], "unpaired_electrons_tried_in_either_method": [1], "starts": {"HSE06": 2, "r²SCAN": 21}, "largest_force_ev_per_angstrom": 0.027, "relaxed_positions_of_atoms_that_moved_over_0.15_angstrom": {"O62": [6.7, 6.21, 5.25], "O82": [5.83, 6.51, 8.06], "Zr94": [5.72, 5.0, 6.64], "Li111": [7.7, 6.85, 8.51]}}]}